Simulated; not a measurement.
{"title": "Hydrogen abstraction by a radical, on hydroxylated α-Al₂O₃(0001), with 15.3 bridging OH per nm²: first AlMe₃ monomer binds at O–H and loses Me as CH₄; and in this step the radical O takes a hydrogen from the grafted group's Me", "sort": "hydrogen abstraction by a radical", "process": "Steps of this sort occur in a plasma's half-cycle of atomic layer deposition. These molecules and this surface are one of many combinations that were calculated for comparison, and need not be a working process.", "equation": "O–AlMe₂* + O → O–AlMe(CH₂)* + OH", "notation": "A star marks what is bound to the surface. The atoms before a grafted atom count the surface's hydrogens that its ligands have taken, and it may be bonded to more. Me is methyl.", "surface": "hydroxylated α-Al₂O₃(0001), with 15.3 bridging OH per nm², carrying the product of O–H* + AlMe₃ → O–AlMe₂* + CH₄. Its Al atom is bonded to one O and one OH of the face's own", "molecules": ["AlMe₃, trimethylaluminium (TMA)", "O, oxygen atom"], "series": [{"series": "on several surfaces: first AlMe₃ monomer binds at X–H and loses Me as CH₄; and in this step the radical O takes a hydrogen from the grafted group's Me", "what_changes": "the surface", "here": "hydroxylated α-Al₂O₃(0001), with 15.3 bridging OH per nm²"}, {"series": "on hydroxylated α-Al₂O₃(0001), with 15.3 bridging OH per nm²: first AlL₃ binds at O–H and loses L as HL; and in this step the radical O takes a hydrogen from the grafted group's L", "what_changes": "the ligand L", "here": "Me"}, {"series": "on hydroxylated α-Al₂O₃(0001), with 15.3 bridging OH per nm²: first a precursor of Al binds at O–H and loses Me as CH₄; and in this step the radical O takes a hydrogen from the grafted group's Me", "what_changes": "the rest of the precursor", "here": "AlMe₃ monomer"}], "method": {"slab": "The slab was cut from the bulk crystal, with 4 Al–O₃–Al layers, of which the lowest is held. Each outer Al was replaced by three H. Its back is bare and relaxed. The cell has r²SCAN+rVV10's own lattice constants. For this record DFT relaxed all but the 35 held atoms of the slab's 162 (Al₅₀C₂H₂₆O₈₄), in a periodic cell of 12.58 by 12.58 Å at 120° (1.37 nm²) that is 25 Å high.", "dft": "Plane-wave PAW DFT in our DFT code, with a cutoff of 540 eV (around which the plane waves fade out), the Γ point alone, Gaussian smearing of 0.01 eV and a dipole correction. Each gas is one molecule in a box, at the same cutoff. Structures were converged on r²SCAN+rVV10's own forces, to 0.03 eV/Å unless a doubt says otherwise, by our optimiser, in which a learned potential only chooses the next point. Each energy is then a single point with a search for lower electronic states, magnetic ones included. The values in HSE06-D3(BJ), rev-vdW-DF2 and RPBE are such single points on r²SCAN+rVV10's structures, and not those methods' own minima or saddles. RPBE has no dispersion term, so can put a state that dispersion binds, as it does a large adsorbed molecule, far too high.", "search": "The radical was set down by rule at the 2 most open sites, and the path was sought in DFT from there, with no wider search. Another path, or another reaction altogether, may exist.", "zero_point_terms": "They are harmonic, from the vibrations of 6 atoms at and around the reacting bonds, with all the others held. Each is for r²SCAN+rVV10's own states, and needn't suit a method whose value is between others.", "warnings": "The optimiser's points go through the program's interface for dynamics, which can warn of a trajectory's energy whenever the search jumps to an unrelated structure. A real change of electronic state at a given structure shows against its single point, and is then listed as a doubt."}, "known_errors": ["This sort of step hasn't been checked against measurements. Where 17 of our saddles' energies from the gas were set against experiments, mostly for small molecules on silicon and metals, r²SCAN+rVV10 was off by 0.38 eV on average (70% of their mean size), and too low in 16. On the same structures the error was 0.30 eV (55%) in rev-vdW-DF2, 0.28 eV (51%) in RPBE.", "On our structures, mostly of non-metals, VASP's single points repeated 133 of r²SCAN+rVV10's barriers to 0.008 eV on average (1% of their mean size), and 159 reaction energies to 0.012 eV (1%). A finer k-mesh moved such values by under 0.01 eV on average (under 1%), and by 0.17 eV at most.", "Energies are electronic ones, extrapolated to no smearing, with no zero-point, thermal or entropy terms and no spin–orbit coupling. They hold for this slab and coverage, and the slab's size wasn't varied for this case."], "reacting_bonds": {"site_and_mechanism": "from a CH₃ bonded to one Al", "bonds_to_form": ["O163–H158"], "bonds_to_break": ["C155–H158"]}, "outcome": "No barrier was found along this path. DFT followed it downhill to the reacted state. It starts 0.18 eV below the reactants apart, with the gas's nearest atom 1.8 Å from one of the surface's. That took a rough scan of the bonds' lengths out of a shallow minimum, which rose by no more than 0.04 eV. The path's largest rise is from the path's end to the products apart.", "values": [{"quantity": "barrier from the path's start to its end", "definition": "No saddle was found, in r²SCAN+rVV10. The other methods didn't test that.", "eV": {"r²SCAN+rVV10": 0.0}}, {"quantity": "largest rise", "definition": "Each method's own largest rise from one state to a later one, between the reactants and the products, among the states that it calculated. In r²SCAN+rVV10 it's from the path's end to the products apart.", "eV": {"r²SCAN+rVV10": 0.52, "HSE06-D3(BJ)": 0.41, "rev-vdW-DF2": 0.6, "RPBE": 0.21}, "agreement": "The slab's 3 methods with dispersion span 0.19 eV, or 37% of r²SCAN+rVV10's value.", "zero_point_term_to_add_eV": {"r²SCAN+rVV10": -0.08}}, {"quantity": "adsorption energy", "definition": "The energy of the path's start less that of the reactants apart. It's negative where the gas binds, before it reacts. That state is only where the aimed path led, and no other place was searched.", "eV": {"r²SCAN+rVV10": -0.18, "HSE06-D3(BJ)": -0.06, "rev-vdW-DF2": -0.3, "RPBE": -0.18}, "agreement": "The slab's 3 methods with dispersion agree on the sign, and span 0.24 eV, or 133% of r²SCAN+rVV10's value. RPBE, without dispersion, has the same sign as r²SCAN+rVV10.", "zero_point_term_to_add_eV": {"r²SCAN+rVV10": -0.02}}, {"quantity": "reaction energy", "definition": "The energy of the products apart less that of the reactants apart. It's negative where the step releases energy. The surface after was relaxed from this path's end, and may not be in its lowest form.", "eV": {"r²SCAN+rVV10": -0.33, "HSE06-D3(BJ)": -0.16, "rev-vdW-DF2": -0.29, "RPBE": -0.32}, "agreement": "The slab's 3 methods with dispersion agree on the sign, and span 0.17 eV, or 52% of r²SCAN+rVV10's value. RPBE, without dispersion, has the same sign as r²SCAN+rVV10.", "zero_point_term_to_add_eV": {"r²SCAN+rVV10": -0.13}}, {"quantity": "reaction energy to the lowest product found", "definition": "The same equation's energy, to the lowest product of a separate search over sites and conformers, which a learned potential proposed and DFT relaxed. No path to that product was calculated. This case's series take this value. Its route or site, before it relaxed: from a CH₃ bonded to one Al. In it C159 is bonded to H162, H160 and Al154.", "eV": {"r²SCAN+rVV10": -0.39, "HSE06-D3(BJ)": -0.2, "rev-vdW-DF2": -0.36, "RPBE": -0.39}, "agreement": "The slab's 3 methods with dispersion agree on the sign, and span 0.19 eV, or 49% of r²SCAN+rVV10's value. RPBE, without dispersion, has the same sign as r²SCAN+rVV10."}, {"quantity": "reaction energy before anything leaves", "definition": "The energy of the path's end less that of the reactants apart.", "eV": {"r²SCAN+rVV10": -0.85, "HSE06-D3(BJ)": -0.56, "rev-vdW-DF2": -0.89, "RPBE": -0.53}, "agreement": "The slab's 3 methods with dispersion agree on the sign, and span 0.33 eV, or 39% of r²SCAN+rVV10's value. RPBE, without dispersion, has the same sign as r²SCAN+rVV10.", "zero_point_term_to_add_eV": {"r²SCAN+rVV10": -0.05}}, {"quantity": "desorption energy of what leaves", "definition": "The energy of the products apart less that of the path's end. It includes the surface's relaxation afterwards, and no barrier to it was searched for.", "eV": {"r²SCAN+rVV10": 0.52, "HSE06-D3(BJ)": 0.41, "rev-vdW-DF2": 0.6, "RPBE": 0.21}, "agreement": "The slab's 3 methods with dispersion agree on the sign, and span 0.19 eV, or 37% of r²SCAN+rVV10's value. RPBE, without dispersion, has the same sign as r²SCAN+rVV10.", "zero_point_term_to_add_eV": {"r²SCAN+rVV10": -0.08}}], "notes": ["rev-vdW-DF2's values are less sure, since the program warned of the path's end (changed order).", "RPBE's values are less sure, since the program warned of the path's end (changed order)."], "states": {"about": "All of these are r²SCAN+rVV10's, unless a key names another method. An atom's number is its place in the cell, and a bonded neighbour is any atom within about 1.3 times the sum of the covalent radii, which at a saddle can be a mere contact. Energies count from the surface before the step, with any arriving gas far away. Stiff vibrations are the harmonic ones above 1300 cm⁻¹, of the atoms around the reacting bonds alone. Atoms' moments are Hirshfeld's. A slab's gap and edges are those of the whole thin slab at its k-points, surface states and underside included, so they aren't the material's own. Where a molecule has no bound empty level, its LUMO is a state of its box. The dipole is the whole cell's, and is positive where its positive end is on top.", "in_order": [{"state": "the surface before the step", "is": "a minimum", "lengths_Å": {"C155–H158": 1.09}, "stiff_vibrations_per_cm": [1471, 1475, 2983, 3042, 3071], "bonded_neighbours_Å": {"C155": "H158 1.09, H157 1.10, H156 1.10, Al154 1.99", "H158": "C155 1.09"}, "bader_charges_e": {"C155": -0.7, "H158": -0.02}, "gap_eV": {"r²SCAN+rVV10": 5.01, "HSE06-D3(BJ)": 5.56}, "band_edges_from_the_vacuum_eV": {"r²SCAN+rVV10": {"highest_filled": -5.92, "lowest_empty": -0.91}, "HSE06-D3(BJ)": {"highest_filled": -6.51, "lowest_empty": -0.95}}, "dipole_e_Å": 0.41}, {"state": "the arriving gas", "is": "an atom of O", "bonded_neighbours_Å": {"O163": "none"}, "bader_charges_e": {"O163": 0.0}, "moments_muB": {"molecule": 2.0, "O163": 2.0}}, {"state": "the path's start", "is": "a minimum", "energy_eV": -0.18, "lengths_Å": {"O163–H158": 1.82, "C155–H158": 1.11}, "stiff_vibrations_per_cm": [1336, 1460, 2845, 3020, 3069], "bonded_neighbours_Å": {"C155": "H157 1.10, H156 1.10, H158 1.11, Al154 2.00", "H158": "C155 1.11", "O163": "none"}, "bader_charges_e": {"C155": -0.69, "H158": 0.07, "O163": -0.18}, "moments_muB": {"cell": 2.0, "O163": 1.78, "C155": 0.14}, "gap_eV": {"r²SCAN+rVV10": 1.98, "HSE06-D3(BJ)": 2.95}, "dipole_e_Å": 0.03}, {"state": "the path's end", "is": "a minimum", "energy_eV": -0.85, "lengths_Å": {"O163–H158": 0.99, "C155–H158": 2.05}, "stiff_vibrations_per_cm": [1397, 3036, 3114, 3301], "bonded_neighbours_Å": {"C155": "H156 1.09, H157 1.10, Al154 1.99", "H158": "O163 0.99", "O163": "H158 0.99"}, "bader_charges_e": {"C155": -0.76, "H158": 0.56, "O163": -0.65}, "moments_muB": {"cell": 2.0, "O163": 0.93, "C155": 0.69}, "gap_eV": {"r²SCAN+rVV10": 0.72, "HSE06-D3(BJ)": 1.87}, "dipole_e_Å": 0.4}, {"state": "the surface after the step", "is": "a minimum", "stiff_vibrations_per_cm": [1389, 3050, 3122], "bonded_neighbours_Å": {"C155": "H156 1.09, H157 1.09, Al154 1.97"}, "bader_charges_e": {"C155": -0.77}, "moments_muB": {"cell": 1.0, "C155": 0.72}, "gap_eV": {"r²SCAN+rVV10": 3.02, "HSE06-D3(BJ)": 3.74}, "band_edges_from_the_vacuum_eV": {"r²SCAN+rVV10": {"highest_filled": -5.32, "lowest_empty": -2.3}, "HSE06-D3(BJ)": {"highest_filled": -5.79, "lowest_empty": -2.04}}, "dipole_e_Å": 0.42}, {"state": "the leaving gas", "is": "a molecule of HO", "lengths_Å": {"O163–H158": 0.97}, "stiff_vibrations_per_cm": [3714], "bonded_neighbours_Å": {"H158": "O163 0.97", "O163": "H158 0.97"}, "bader_charges_e": {"H158": 0.56, "O163": -0.56}, "moments_muB": {"molecule": 1.0, "O163": 0.96}, "homo_lumo_gap_eV": {"r²SCAN+rVV10": 2.34, "HSE06-D3(BJ)": 4.1}}]}, "structures": {"about": "Positions in Å of the reacting groups and the atoms that hold them, with the vacuum along +z. The slab is periodic in its plane, so two bonded atoms may be printed a cell apart. The minima and saddles are r²SCAN+rVV10's.", "the path's start": "Al154 2.43 5.71 14.06; C155 3.70 6.69 15.27; H156 3.50 7.77 15.31; H157 4.77 6.55 15.10; H158 3.47 6.28 16.27; O163 4.14 6.87 17.86", "the path's end": "Al154 2.45 5.72 14.05; C155 3.82 6.50 15.26; H156 3.54 6.85 16.26; H157 4.89 6.67 15.10; H158 4.37 4.53 15.31; O163 4.54 3.59 15.07"}, "run_times": ["search for the lowest product with the learned potential PET-MAD and D3(BJ), 2 runs (163 to 167 atoms): 297 to 655 s each on 16 vCPUs (AMD EPYC).", "first guesses at the step's saddles with the learned potential PET-MAD and D3(BJ) (167 atoms): 844 s on 16 vCPUs (AMD EPYC).", "relaxations with a learned potential, and not DFT (162 atoms): 44 s on one shared H100.", "checks of the proposed structures with the learned potential PET-MAD and D3(BJ) (167 atoms): 36 s on 8 vCPUs (AMD EPYC).", "r²SCAN+rVV10 relaxation in our DFT code, with the learned potential PET-MAD choosing the steps, 10 runs (154 to 162 atoms): 33 to 270 s each on 16 vCPUs (AMD EPYC).", "r²SCAN+rVV10 single point in our DFT code, with a search for lower electronic states, 12 runs (154 to 163 atoms): 41 to 654 s each on 16 vCPUs (AMD EPYC, Intel Xeon).", "r²SCAN+rVV10 relaxation of a molecule in our DFT code, with the learned potential PET-MAD choosing the steps, 3 runs (1 to 13 atoms): 26 to 82 s each on 8 vCPUs (AMD EPYC, Intel Xeon).", "r²SCAN+rVV10 single point of a molecule in our DFT code, with a search for lower electronic states, 3 runs (1 to 13 atoms): 25 to 56 s each on 8 vCPUs (AMD EPYC, Intel Xeon).", "r²SCAN+rVV10 search for saddles and their ends in our DFT code, with the learned potential PET-MAD choosing the steps (163 atoms): 54,266 s on 16 vCPUs (Intel Xeon).", "rev-vdW-DF2 single point in our DFT code, with a search for lower electronic states, 2 runs (161 to 162 atoms): 65 to 91 s each on 16 vCPUs (AMD EPYC).", "RPBE single point in our DFT code, with a search for lower electronic states, 2 runs (161 to 162 atoms): 48 to 242 s each on 16 vCPUs (AMD EPYC, Intel Xeon).", "HSE06-D3(BJ) single point in our DFT code, with a search for lower electronic states (161 atoms): 25 s on one H100.", "ωB97M-V single point in our DFT code, with a search for lower electronic states (161 atoms): 38 s on one H100.", "rev-vdW-DF2 single point of a molecule in our DFT code, with a search for lower electronic states, 2 runs (1 to 2 atoms): 21 to 86 s each on 8 vCPUs (AMD EPYC, Intel Xeon).", "RPBE single point of a molecule in our DFT code, with a search for lower electronic states, 2 runs (1 to 2 atoms): 10 to 29 s each on 8 vCPUs (AMD EPYC, Intel Xeon).", "HSE06-D3(BJ) single point of a molecule in our DFT code, with a search for lower electronic states, 2 runs (1 to 2 atoms): 10 to 34 s each on 8 vCPUs (AMD EPYC, Intel Xeon).", "HSE06-D3(BJ) single point in our DFT code, with a search for lower electronic states (162 atoms): 15 s on one H200.", "rev-vdW-DF2 single points on 3 structures in our DFT code, with a search for lower electronic states (163 atoms): 457 s on 16 vCPUs (AMD EPYC).", "RPBE single points on 3 structures in our DFT code, with a search for lower electronic states (163 atoms): 746 s on 16 vCPUs (Intel Xeon).", "HSE06-D3(BJ) single points on 3 structures in our DFT code, with a search for lower electronic states (163 atoms): 98 s on one H100.", "r²SCAN+rVV10 force constants by finite differences in our DFT code, 4 runs (161 to 163 atoms): 400 to 2,962 s each on 16 vCPUs (AMD EPYC, Intel Xeon, Intel Xeon 6975P-C).", "r²SCAN+rVV10 force constants by finite differences in our DFT code, 2 runs (1 to 2 atoms): 32 to 205 s each on 8 vCPUs (AMD EPYC, Intel Xeon)."]}